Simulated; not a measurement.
{"formula": "Na3Sr2EuBiP2", "space_group": "Amm2", "property": "Bader charges", "method": {"name": "r²SCAN+rVV10, with Bader's analysis of the density", "program": "our DFT code", "known_error": "In our tests on over 100 crystals, our DFT code's and VASP's mean charges of an element differed by 0.01 e in the median, and by about 0.3 e at most, in perchlorates, where our DFT code's match a calculation with all the electrons."}, "notes": ["A Bader charge is not an oxidation state: in a salt it's usually smaller, and in an alloy it also counts how the atoms share the space.", "Our own script averages the atoms' charges, and gives any maximum of the density on a bond between two like atoms of a non-metal or metalloid to those atoms.", "The values leave out spin–orbit coupling.", "The remaining notes are on the crystal's structure and ground state.", "r²SCAN can make the volume of a compound of divalent Eu 5% too small.", "r²SCAN puts europium's filled 4f states too high, so the real gap may be much wider than r²SCAN's.", "With spin–orbit coupling a gap in r²SCAN+rVV10 is usually too narrow, so it needn't be nearer the real one than the gap without.", "r²SCAN+rVV10 can choose the wrong magnetic order, or give one to a crystal that really has none."], "caution": "The crystal's structure or ground state is in some doubt; see the notes after the results.", "values": {"mean_charges_e": {"Na": 0.76, "Sr": 1.37, "Eu": 1.27, "Bi": -2.09, "P": -2.11}, "mean_basin_volumes_Å3": {"Na": 9.6, "Sr": 21.9, "Eu": 24.4, "Bi": 58.3, "P": 43.6}}, "structure": {"cell": {"a": 4.609, "b": 13.453, "c": 7.825}, "sites": [["Na", "2a", 0, 0, 0], ["Na", "4d", 0, 0.1288, 0.3869], ["Sr", "4e", 0.5, 0.2172, 0.0388], ["Eu", "2b", 0.5, 0, 0.6894], ["Bi", "2b", 0.5, 0, 0.2611], ["P", "4d", 0, 0.1645, 0.7561]], "relaxed_in": "r²SCAN+rVV10", "starting_structure": "a calculated one from the Open Quantum Materials Database"}, "ground_state": {"method": "r²SCAN+rVV10", "program": "our DFT code", "energy_above_hull_meV_per_atom": 58, "magnetic_order": "ferromagnetic", "kind_of_order_is_decided_in_this_method": false}, "notes_on_the_results": {"notes": ["The remaining notes are on the crystal's structure and ground state.", "The magnetic order is undecided, since the lowest states are too close to rank with confidence.", "The gap depends on the order: in r²SCAN+rVV10 and on the same k-points, another state, with opposed spins and no net moment, has a gap that is 0.11 eV wider."]}, "run_times": {"this_property": ["Our DFT code, r²SCAN+rVV10 single point with Bader charges (9 atoms, 256 k-points, spin-polarised): 34 s on 16 vCPUs (AMD EPYC)."]}}